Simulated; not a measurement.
{"reaction": "Sn(tBu)(NMe2)3 + H2O → Sn(tBu)(NMe2)2(OH) + HNMe2", "what": "Exchange of NMe2 in (tert-butyl)tris(dimethylamido)tin with H2O, in the gas", "ligands": {"tBu": "tert-butyl", "NMe2": "dimethylamido", "OH": "hydroxo"}, "about": "Each species is calculated as one uncharged molecule in vacuum, in its lowest form found, whatever its form in a real solid, liquid or vapour. Molecules are chosen to fill series, and some have never been made.", "series": ["Exchange of NMe2 in Sn(NMe2)3Z with H2O, in the gas", "Exchange of NMe2 in Sn(tBu)(NMe2)3 with a co-reactant, in the gas"], "method": {"program": "The DFT code, in Gaussian basis sets, with all electrons and scalar relativity (X2C).", "structures": "Shapes, conformers and spins were searched with the learned potential OrbMol-v2. The lowest few of each spin were then relaxed in PBE0-D3(BJ), which also gave the harmonic vibrations. That used x2c-TZVPPall on C and H, and the energies' basis on other atoms.", "energies": "Single points on those structures, each with a search for lower electronic states, in x2c-TZVPPall (quadruple zeta from K on) with added diffuse functions, and with no counterpoise correction. Open shells are unrestricted, and so is a singlet where that lowers it. Each species has the spin that is lowest in ωB97M-V, which is the main method. ωB97M(2) is a double hybrid.", "CCSD(T)": "On restricted Hartree–Fock orbitals, in x2c-TZVPPall, plus MP2's change on going to x2c-QZVPPall with added diffuse functions. Hf to Hg instead have cc-pwCVTZ-PP and cc-pwCVQZ-PP, with core potentials. The valence is correlated, with any shells just under it, and the rest is frozen. It isn't extrapolated to a complete basis.", "thermal_terms": "An ideal gas at 1 bar, of rigid rotors with PBE0-D3(BJ)'s unscaled harmonic vibrations. The entropy of modes under about 100 cm⁻¹ is damped by Grimme's formula. Only one conformer counts, so entropies and free energies of floppy molecules are rough. All the methods share these terms, and the spin–orbit shift.", "charges_and_bond_orders": "Intrinsic charges and spin populations come from the DFT code's own form of intrinsic atomic orbitals, and bond orders are Wiberg–Mayer indices in similar orbitals.", "spin_orbit_coupling": "Its shift is that of self-consistent two-component PBE0, in a triple-zeta basis with spin–orbit core potentials on heavy atoms. A light degenerate radical has its first-order lowering instead, and a free F, Cl or Br atom has its hydride's shift plus that lowering (an atom's from the DFT code's built-in PBE atom)."}, "check_against_measurements": "This reaction counts as unchecked, as the check had too few cases like it. On 30 measured exchange enthalpies (nearly all the mean, per ligand, of replacing all of a centre's halides, methyls or hydrides with HF or water), ωB97M-V is off by a mean of 5 kJ/mol (11%), and passes the marks that were set beforehand.", "check_of_the_search": "Of 139 random reactions that were searched again, with 2.5 times the effort and other random starts, 0 of 263 species and 2 of 32 saddles came out over 4 kJ/mol lower. The largest fall in a barrier was 41 kJ/mol (13%). The reaction enthalpies moved by a mean of 0.1 kJ/mol (0.04%). That leaves out 1 whose repeat hadn't ended.", "products_less_reactants": {"enthalpy_at_298_K_kJ_per_mol": {"ωB97M-V": -31.1, "PBE0-D3(BJ)": -29.4, "r²SCAN-D4": -36.7, "ωB97M(2)": -31.8, "CCSD(T)": -27.5}, "agreement": "The 5 values agree on its sign. They span 9 kJ/mol, or 30% of ωB97M-V's.", "its_parts_kJ_per_mol": {"ωB97M-V electronic energy": -34.6, "spin–orbit shift": 0.1, "PBE0-D3(BJ) zero-point energy": 7.2, "heating to 298 K": -3.8}, "PBE0-D3(BJ)_entropy_at_298_K_J_per_mol_K": 35, "ωB97M-V_Gibbs_energy_at_1_bar_kJ_per_mol": {"298 K": -42, "500 K": -50, "700 K": -58}, "D3(BJ)_dispersion's_part_of_PBE0's_value_kJ_per_mol": 15.9}, "barrier": {"path": "One step, in the reactant's spin, in which one molecule of the co-reactant binds to the centre, and passes a hydrogen to the leaving ligand's donor atom. No other mechanism was searched, and one may be faster. Any complex of the two reactants isn't calculated here. Where a Lewis acid meets a base such as NH3 or H2O, the barrier from their complex can be higher by 100 kJ/mol or more.", "search": "It's the lowest found in 40 tries with the learned potential OrbMol-v2, refined in PBE0-D3(BJ). Only the potential's own saddle, which lies close by, was followed downhill to both sides.", "check_against_measurements": "This kind of step is unchecked, as the check had no such case. A check on 9 measured activation energies (of β-hydride elimination from alkyls of B, Al and Ga, and of the decay of SiH4, Si2H6 and GeH4) missed its marks, as only 5 gave a saddle in PBE0. With ωB97M-V added for such saddles, 9 of the same cases give one, and ωB97M-V is off by a mean of 10 kJ/mol (6.3%), and most on Si2H6, whose saddle lies under its products. Its changes between like molecules are 83% off, and too few are clear for a verdict.", "notes": ["The saddle lies below the separate reactants, which first bind to each other."], "from_the_separate_reactants_to_the_saddle_without_tunnelling": {"enthalpy_at_298_K_kJ_per_mol": {"ωB97M-V": -5.7, "PBE0-D3(BJ)": -9.4, "r²SCAN-D4": -21.8, "ωB97M(2)": -3.9, "CCSD(T)": -2.3}, "agreement": "The 5 values leave its sign open, as at least one is within 4 kJ/mol of zero. They span 20 kJ/mol, or 345% of ωB97M-V's.", "its_parts_kJ_per_mol": {"ωB97M-V electronic energy": -1.7, "spin–orbit shift": 0.1, "PBE0-D3(BJ) zero-point energy": 2.9, "heating to 298 K": -6.9}, "PBE0-D3(BJ)_entropy_at_298_K_J_per_mol_K": -168, "ωB97M-V_Gibbs_energy_at_1_bar_kJ_per_mol": {"298 K": 45, "500 K": 77, "700 K": 109}, "D3(BJ)_dispersion's_part_of_PBE0's_value_kJ_per_mol": -14.5}, "saddle_in_PBE0-D3(BJ)": {"imaginary_wavenumber_cm⁻¹": 913, "breaking": [{"bond": "O–H", "length_Å": 1.231, "order": 0.4}, {"bond": "Sn–N", "length_Å": 2.188, "order": 0.53}], "forming": [{"bond": "N–H", "length_Å": 1.255, "order": 0.45}, {"bond": "Sn–O", "length_Å": 2.409, "order": 0.23}], "moving_hydrogen's_intrinsic_charge_e": 0.33, "centre's_intrinsic_charge_e": 1.38, "atoms_Å": "Sn 0.000 0.000 0.000; C -1.741 -0.808 2.320; C -1.909 -0.670 0.815; C -2.992 0.348 0.494; C -2.266 -2.012 0.194; H -1.453 0.134 2.791; H -2.691 -1.127 2.767; H -0.988 -1.555 2.582; H -3.104 0.486 -0.583; H -3.953 -0.007 0.887; H -2.795 1.318 0.957; H -3.223 -2.359 0.606; H -1.519 -2.778 0.415; H -2.375 -1.930 -0.888; C 2.753 -1.106 -0.623; N 1.339 -1.374 -0.642; C 0.988 -2.401 -1.582; H 3.316 -1.987 -0.285; H 2.979 -0.281 0.054; H 3.142 -0.844 -1.622; H -0.084 -2.597 -1.576; H 1.496 -3.343 -1.335; H 1.278 -2.150 -2.617; C 0.957 2.013 2.112; N 1.189 0.725 1.525; C 1.730 -0.204 2.483; H 0.575 2.719 1.374; H 1.892 2.437 2.508; H 0.242 1.994 2.954; H 2.719 0.128 2.835; H 1.858 -1.193 2.036; H 1.098 -0.321 3.379; C -0.830 2.948 -0.976; N 0.058 1.823 -1.208; C 1.404 2.243 -1.554; H -1.842 2.595 -0.782; H -0.860 3.589 -1.865; H -0.513 3.570 -0.132; H 1.910 2.728 -0.713; H 2.000 1.379 -1.850; H 1.380 2.948 -2.393; O -1.042 -0.073 -2.171; H -0.472 1.004 -1.997; H -0.631 -0.610 -2.848"}}, "rates": {"method": "Transition-state theory for this one path, with no tunnelling or recrossing, for a free precursor molecule in 100 Pa of the co-reactant. It's capped where the step or its reverse would outrun the collisions of hard spheres 5 Å across. Where the two bind by over about 90 kJ/mol, most of the precursor can be held as their complex, and reacts more slowly than this. It's the forward rate alone, in the high-pressure limit, so a small molecule at a reactor's pressure can be far slower, and a surface far faster. The rates aren't checked against measurements, and an error of 10 kJ/mol changes one 8-fold at 300 °C. The methods share their entropies, whose error can be tenfold too, and isn't in the spread.", "200 °C": {"log10_of_the_rate_per_s": {"ωB97M-V": 2.0, "PBE0-D3(BJ)": 2.4, "r²SCAN-D4": 3.7, "ωB97M(2)": 1.8, "CCSD(T)": 1.6}, "spread_across_methods_in_powers_of_ten": 2.2, "in_ωB97M-V": {"set_by": "the saddle", "ΔH_kJ_per_mol": -6, "log10_of_the_prefactor_of_exp(−ΔH/RT)_per_s": 1.3}}, "300 °C": {"log10_of_the_rate_per_s": {"ωB97M-V": 2.0, "PBE0-D3(BJ)": 2.3, "r²SCAN-D4": 3.5, "ωB97M(2)": 1.8, "CCSD(T)": 1.7}, "spread_across_methods_in_powers_of_ten": 1.8, "in_ωB97M-V": {"set_by": "the saddle", "ΔH_kJ_per_mol": -5, "log10_of_the_prefactor_of_exp(−ΔH/RT)_per_s": 1.5}}, "400 °C": {"log10_of_the_rate_per_s": {"ωB97M-V": 2.0, "PBE0-D3(BJ)": 2.3, "r²SCAN-D4": 3.3, "ωB97M(2)": 1.9, "CCSD(T)": 1.8}, "spread_across_methods_in_powers_of_ten": 1.5, "in_ωB97M-V": {"set_by": "the saddle", "ΔH_kJ_per_mol": -5, "log10_of_the_prefactor_of_exp(−ΔH/RT)_per_s": 1.7}}}, "species": [{"species": "Sn(tBu)(NMe2)3", "name": "(tert-butyl)tris(dimethylamido)tin", "formula": "C10H27N3Sn", "spin": "singlet", "starts_relaxed": {"by the learned potential": 32, "by DFT, until clearly higher": 2}, "in_PBE0-D3(BJ)": {"bonds_to_the_centre": [{"ligand": "tBu", "count": 1, "distances_Å": {"Sn–C": 2.178}, "bond_order": 0.78, "relaxed_force_constant_N_per_m": 182, "ligand's_intrinsic_charge_e": -0.2}, {"ligand": "NMe2", "count": 2, "distances_Å": {"Sn–N": 2.035}, "bond_order": 0.77, "relaxed_force_constant_N_per_m": 243, "ligand's_intrinsic_charge_e": -0.38}, {"ligand": "NMe2", "count": 1, "distances_Å": {"Sn–N": 2.024}, "bond_order": 0.79, "relaxed_force_constant_N_per_m": 266, "ligand's_intrinsic_charge_e": -0.39}], "angles_degrees": {"C–Sn–N": [113, 114], "N–Sn–N": [100, 116]}, "centre's_charge_e": {"intrinsic": 1.35, "Bader": 1.98}, "dipole_moment_D": 1.41, "highest_filled_level_eV": -5.6, "orbital_gap_eV": 5.29, "zero_point_energy_kJ_per_mol": 959.7, "entropy_at_298_K_J_per_mol_K": 632, "strongest_harmonic_infrared_bands_[cm⁻¹,km/mol]": [[989, 299], [2941, 470], [2954, 244], [3000, 269], [3011, 161]], "atoms_Å": "Sn 0.000 0.000 0.000; C -2.534 0.317 1.558; C -1.971 -0.716 0.589; C -2.930 -0.913 -0.576; C -1.752 -2.038 1.314; H -2.691 1.288 1.083; H -3.503 -0.026 1.942; H -1.877 0.470 2.418; H -2.570 -1.653 -1.293; H -3.895 -1.272 -0.195; H -3.123 0.013 -1.121; H -2.710 -2.415 1.694; H -1.080 -1.928 2.169; H -1.333 -2.805 0.658; C 0.398 -2.195 -2.071; N 1.044 -1.366 -1.088; C 2.398 -1.033 -1.457; H 0.301 -1.717 -3.060; H -0.603 -2.484 -1.743; H 0.967 -3.123 -2.220; H 2.864 -0.418 -0.684; H 2.468 -0.487 -2.412; H 3.001 -1.945 -1.562; C 1.147 1.386 2.424; N 1.281 0.255 1.546; C 1.906 -0.880 2.170; H 0.654 2.214 1.910; H 2.133 1.740 2.757; H 0.567 1.159 3.335; H 2.929 -0.634 2.491; H 1.970 -1.715 1.471; H 1.368 -1.229 3.068; C -1.109 2.354 -1.578; N -0.040 1.900 -0.729; C 1.222 2.517 -1.057; H -2.063 1.918 -1.275; H -0.958 2.119 -2.645; H -1.217 3.445 -1.505; H 1.155 3.607 -0.940; H 2.007 2.160 -0.387; H 1.545 2.322 -2.092"}}, {"species": "H2O", "name": "water", "formula": "H2O", "smiles": "O", "spin": "singlet"}, {"species": "Sn(tBu)(NMe2)2(OH)", "name": "(tert-butyl)bis(dimethylamido)(hydroxo)tin", "formula": "C8H22N2OSn", "spin": "singlet", "starts_relaxed": {"by the learned potential": 32, "by DFT, until clearly higher": 2}, "in_PBE0-D3(BJ)": {"bonds_to_the_centre": [{"ligand": "tBu", "count": 1, "distances_Å": {"Sn–C": 2.167}, "bond_order": 0.78, "relaxed_force_constant_N_per_m": 187, "ligand's_intrinsic_charge_e": -0.2}, {"ligand": "NMe2", "count": 2, "distances_Å": {"Sn–N": 2.023}, "bond_order": 0.78, "relaxed_force_constant_N_per_m": 264, "ligand's_intrinsic_charge_e": -0.38}, {"ligand": "OH", "count": 1, "distances_Å": {"Sn–O": 1.985}, "bond_order": 0.7, "relaxed_force_constant_N_per_m": 290, "ligand's_intrinsic_charge_e": -0.51}], "angles_degrees": {"C–Sn–N": [116, 119], "C–Sn–O": [103], "N–Sn–N": [101], "N–Sn–O": [103, 114]}, "centre's_charge_e": {"intrinsic": 1.45, "Bader": 2.04}, "dipole_moment_D": 1.26, "highest_filled_level_eV": -5.83, "orbital_gap_eV": 5.44, "zero_point_energy_kJ_per_mol": 780.6, "entropy_at_298_K_J_per_mol_K": 584, "strongest_harmonic_infrared_bands_[cm⁻¹,km/mol]": [[990, 179], [2946, 253], [2958, 208], [3004, 261], [3013, 135]], "atoms_Å": "Sn 0.000 0.000 0.000; C -0.977 2.749 0.856; C -1.542 1.343 0.719; C -2.647 1.321 -0.332; C -2.082 0.839 2.050; H -0.590 3.130 -0.092; H -1.770 3.433 1.184; H -0.172 2.804 1.592; H -3.061 0.319 -0.465; H -3.465 1.980 -0.017; H -2.295 1.675 -1.304; H -2.913 1.478 2.372; H -1.327 0.864 2.839; H -2.456 -0.183 1.973; C 1.512 1.162 -2.328; N 0.597 0.123 -1.929; C -0.303 -0.273 -2.982; H 2.151 0.817 -3.153; H 2.165 1.439 -1.498; H 1.003 2.076 -2.678; H -0.990 -1.045 -2.631; H 0.257 -0.690 -3.830; H -0.904 0.563 -3.375; C 2.847 -0.750 0.531; N 1.769 0.100 0.972; C 1.821 0.371 2.386; H 2.771 -0.938 -0.542; H 2.866 -1.724 1.046; H 3.816 -0.268 0.717; H 1.749 -0.536 3.007; H 1.014 1.042 2.687; H 2.766 0.866 2.645; O -0.879 -1.778 0.088; H -0.330 -2.486 -0.250"}}, {"species": "HNMe2", "name": "dimethylamine", "formula": "C2H7N", "smiles": "CNC", "spin": "singlet"}], "run_times": ["search over shapes, conformers and spins, with the learned potential OrbMol-v2, 4 runs (3 to 41 atoms): 13 to 493 s each on 4 vCPUs (AMD EPYC).", "PBE0-D3(BJ) relaxations and vibrations, in the DFT code, 2 runs (34 to 41 atoms): 472 to 694 s each on 16 vCPUs (AMD EPYC).", "single points in four functionals, with PBE0's charges and bond orders, in the DFT code, 3 runs (34 to 44 atoms): 225 to 361 s each on 16 vCPUs (AMD EPYC).", "PBE0-D3(BJ) relaxations and vibrations, in the DFT code, 2 runs (3 to 10 atoms): 7 to 17 s each on 4 vCPUs (AMD EPYC).", "single points in four functionals, with PBE0's charges and bond orders, in the DFT code, 2 runs (3 to 10 atoms): 13 to 28 s each on 4 vCPUs (AMD EPYC).", "PBE0 single points without and with spin–orbit coupling, in the DFT code, 3 runs (34 to 44 atoms): 25 to 35 s each on 16 vCPUs (AMD EPYC).", "CCSD(T) in a triple-zeta basis, and MP2 in a quadruple-zeta one, in the DFT code, 3 runs (34 to 44 atoms): 82 to 184 s each on one H200.", "PBE0 single points without and with spin–orbit coupling, in the DFT code, 2 runs (3 to 10 atoms): 3 to 4 s each on 4 vCPUs (AMD EPYC).", "CCSD(T) in a triple-zeta basis, and MP2 in a quadruple-zeta one, in the DFT code (3 atoms): 3 s on 4 vCPUs (AMD EPYC).", "CCSD(T) in a triple-zeta basis, and MP2 in a quadruple-zeta one, in the DFT code (10 atoms): 11 s on 8 vCPUs (AMD EPYC).", "search for the saddle point, with the learned potential OrbMol-v2 (44 atoms): 3,379 s on 4 vCPUs (AMD EPYC).", "PBE0-D3(BJ) saddle search and vibrations, in the DFT code (44 atoms): 532 s on 16 vCPUs (AMD EPYC)."]}